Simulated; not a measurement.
{"formula": "Ru2Zn6Ge", "space_group": "C2/m", "property": "orbital make-up of the electronic states", "method": {"name": "r²SCAN, with Löwdin's projections of the states", "program": "our DFT code", "known_error": "In our tests on 61 crystals, our DFT code and VASP agreed within 0.05 eV on a centre and 1 point on a share nine times in ten, but another choice of orbitals often changes a share by 10 to 60% of itself, and typically moves a centre by 0.1 eV, or by 0.3 for an early metal's d and 0.7 for a metal's p."}, "notes": ["Our DFT code projects the states on free atoms' orbitals, made orthogonal by Löwdin's method, and our own script averages over energy, so counts and shares are approximate.", "A shell's centre is the mean energy of the middle 80% of its filled states, over all its element's atoms, and its marks are the means around their 10% and 90% points. Its count includes its share of the bonds, so a formally empty shell has one too.", "In our tests against measurement (in arXiv:1505.05245 and arXiv:2007.11150), r²SCAN put the d states of Zn and Cd 1.6 to 3.2 eV too high.", "Energies are from the Fermi level, and states are counted down to −12 eV, or −17 for Zn 3d, Ge 4s and Ge 4p. A shell may have gaps between its marks, so its centre is a mean and needn't be a level. Weight in a distant band can pull a mark far out, and the centre too.", "Densities of states are of both spins, and are converged to about 5%, except beside narrow peaks and in dips. Those at the Fermi level are averaged over about 0.1 eV, so beside a steep edge they take in its tail.", "The rest of the states lies in shells that aren't named, such as most elements' outer s, or in no orbital, as between the atoms. Most metals' empty p shells aren't projected on, so their neighbours' counts and shares take in part of that weight."], "values": {"filled_shells": {"Ru 4d": {"electrons_per_atom": 7.9, "centre_eV": -2.35, "lower_mark_eV": -5.3, "upper_mark_eV": -0.7}, "Zn 3d": {"electrons_per_atom": 10.0, "centre_eV": -7.78, "lower_mark_eV": -8.5, "upper_mark_eV": -7.2}, "Ge 4s": {"electrons_per_atom": 1.5, "centre_eV": -9.79, "lower_mark_eV": -11.5, "upper_mark_eV": -4.3}, "Ge 4p": {"electrons_per_atom": 3.1, "centre_eV": -4.84, "lower_mark_eV": -8.2, "upper_mark_eV": -2.0}}, "states_at_the_fermi_level_per_eV_per_atom": 0.39, "mean_states_per_eV_per_atom_in_ranges_from_the_fermi_level": {"−1.5 to 0 eV": 0.5, "−0.3 to 0 eV": 0.35, "0 to 0.3 eV": 0.38, "0 to 1.5 eV": 0.3}, "shares_at_the_fermi_level_percent": {"Ru 4d": 51, "Ge 4p": 7, "Zn 3d": 2, "Ge 4s": 1, "the rest": 39}, "states_at_the_fermi_level_per_eV_per_atom_of_its_element": {"Ru 4d": 0.89, "Zn 3d": 0.01, "Ge 4s": 0.052, "Ge 4p": 0.25}}, "structure": {"cell": {"a": 12.128, "b": 3.743, "c": 5.847, "beta": 110.28}, "sites": [["Ru", "4i", 0.4529, 0, 0.7172], ["Zn", "4i", 0.1056, 0, 0.6449], ["Zn", "4i", 0.2293, 0, 0.3456], ["Zn", "4i", 0.3237, 0, -0.0006], ["Ge", "2a", 0, 0, 0]], "relaxed_in": "r²SCAN", "starting_structure": "a calculated one from the Alexandria database"}, "ground_state": {"method": "r²SCAN", "program": "our DFT code", "energy_above_hull_meV_per_atom": 97, "magnetic_order": "none"}, "notes_on_the_results": {"notes": ["Within 1.5 eV of the Fermi level the density of states, per eV and atom and averaged over about 0.1 eV, is highest (0.75) at the lower end of that range. Within 1.5 eV of the Fermi level it is lowest (0.23) at +1.45 eV."]}, "run_times": {"this_property": ["Our DFT code, r²SCAN single point with density of states (9 atoms, 700 k-points, 4,332-point k-mesh for the density of states): 42 s on 16 vCPUs (AMD EPYC)."]}}